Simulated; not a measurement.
{"material": "KTaO₃/La₀.₅Bi₀.₅GaO₃ on SrTiO₃(001)", "family": "junctions of perovskite oxides", "design": {"substrate": "SrTiO3", "face": "001", "first": "KTaO3", "second": "La0.5Bi0.5GaO3"}, "junction": "KTaO₃/La₀.₅Bi₀.₅GaO₃ on SrTiO₃(001)", "structure": "perovskite", "substrate": "SrTiO₃", "face": "(001)", "method": {"program": "dft", "version": "0.2.0 for most permittivities and relaxations of superlattices", "settings": "PAW at 520 eV. Each layer is relaxed in r²SCAN as a strained bulk crystal. Its band edges are those of a dielectric-dependent hybrid, which is PBE0 with its share of exact exchange set once to the inverse of the layer's electronic permittivity in r²SCAN. r²SCAN adds the shifts from a finer k-mesh and from spin–orbit coupling. The potentials at the atoms of an r²SCAN superlattice line up the two layers, whose middles are held while the interfaces relax, and the barriers are the mean of its two interfaces'."}, "check_against_measurements": {"summary": "The barrier for holes was compared with five measured junctions (Schafranek et al., 2011; Treske et al., 2015; Baniecki et al., 2017; Kim et al., 2019; Hoffmann et al., 2026), which are too few for a verdict. Two of the five are photoemission values that their authors think 0.3 and 0.4 eV too small, and two more junctions were left out since laboratories disagree. Its mean error was 0.58 eV in a value, more than the measured values' mean size of 0.34 eV, and 0.43 eV in a change between two junctions, which beats predicting no change (0.73 eV) only through one of the five. Two barriers calculated as 1.1 eV were measured as 0.16 and 0.30 eV, and one calculated as −0.54 eV as 0.15 eV. HSE06, which hadn't been chosen beforehand, did better on the same five, with 0.37 eV in a value and 0.16 eV in a change. The barrier for electrons did worse than predicting no change, with a mean error of 1.2 eV on six junctions, whose values were derived from valence offsets and gaps, or from tunnelling fits that their authors call underestimates (Kim et al., 2017 and 2019; Cho et al., 2021). Alloys and the gaps are unchecked.", "properties": {"barrier for holes": {"bar": "missed, with too few cases, an error in a change of 0.43 eV, against a bar of 0.35 and 0.73 for predicting no change, and an error in a value of 0.58 eV, against a bar of 0.17", "least_change_taken_as_resolved": "0.75 eV"}}, "failed": {"barrier for electrons": "an error in a change of 0.83 eV, against a bar of 0.13 and 0.27 for predicting no change"}}, "warnings": "An alloy is one small ordered cell, the interfaces are undoped, and the atoms don't vibrate. Whether a layer could be grown, or would relax its strain, separate or take another structure, is untested. Each bulk layer keeps a centre of inversion, so a ferroelectric is calculated unpolarised. The superlattice's free planes can polarise. In five junctions with a titanate, barring their moves in the plane changed the r²SCAN line-up by up to 0.05 eV. Relaxed in the DFT code's r²SCAN, eleven alloys' lattice constants lay from 0.1% below to 0.8% above the interpolated ones, so an alloy's strains can be out by that much. Two B cations in equal amounts are in rock-salt order, whose gap may be far from a random alloy's. The layers share an AO plane at one interface and a BO₂ plane at the other, and the barriers are the mean of the two. Those planes leave no charge even where the cations' valences differ, so any electron gas is left out.", "definitions": "The barrier for electrons is the second layer's conduction edge less the first's, and that for holes is the first's valence edge less the second's. Of the four methods, the last is the result, and the only one that the check against measurements speaks of. The substrate only sets the lattice in the plane. Strain is positive under tension, against a lattice that in an alloy is interpolated linearly between calculated ones.", "barriers_from_the_first_layer_into_the_second_eV": {"r²SCAN": {"electrons": 1.768, "holes": -0.573}, "HSE06": {"electrons": 1.714, "holes": -0.717}, "dielectric-dependent hybrid": {"electrons": 1.659, "holes": -0.786}, "that hybrid with spin–orbit coupling": {"electrons": 1.037, "holes": -0.781}}, "calculated_alignment": "staggered (type II)", "layers": [{"material": "KTaO₃", "is_an_ordered_model_of_an_alloy": false, "strains_along_the_cell_vectors_in_the_plane_percent": [-2.11, -2.11], "principal_strains_in_the_plane_percent": [-2.11, -2.11], "strain_along_the_growth_percent": 0.8, "mean_bonds_A": {"Ta–O": 1.972}, "mean_B_O_B_angles_degrees": {"in the plane": 179.8, "across the plane": 180.0}, "electronic_permittivity_r2scan": 4.86, "share_of_exact_exchange": 0.206, "orbitals_of_the_edges_r2scan": {"valence": {"O 2p": 0.999}, "conduction": {"Ta 5d": 1.0}}, "gap_eV": {"r²SCAN": 2.68, "HSE06": 3.64, "dielectric-dependent hybrid": 3.999, "that hybrid with spin–orbit coupling": 3.854}, "structure_before_relaxing_A": {"symbols": ["O", "O", "O", "O", "O", "O", "O", "O", "O", "O", "O", "O", "Ta", "Ta", "Ta", "Ta", "K", "K", "K", "K"], "cell": [[5.524, 0.0, 0.0], [0.0, 5.524, 0.0], [0.0, 0.0, 8.082705]], "positions": [[1.2429, 1.5191, -0.202078], [4.0049, 1.2429, 0.202078], [1.5191, 4.2811, -0.202078], [4.2811, 4.0049, 0.202078], [0.276186, 0.0, 2.020676], [2.485814, 2.762, 2.020676], [1.2429, 1.5191, 4.24343], [4.0049, 1.2429, 3.839274], [1.5191, 4.2811, 4.24343], [4.2811, 4.0049, 3.839274], [-0.276186, 0.0, 6.062029], [3.038186, 2.762, 6.062029], [0.0, 0.0, 0.0], [2.762, 2.762, 0.0], [0.0, 0.0, 4.041352], [2.762, 2.762, 4.041352], [2.762, 0.0, 2.020676], [0.0, 2.762, 2.020676], [2.762, 0.0, 6.062029], [0.0, 2.762, 6.062029]]}, "structure_after_relaxing_A": {"symbols": ["O", "O", "O", "O", "O", "O", "O", "O", "O", "O", "O", "O", "Ta", "Ta", "Ta", "Ta", "K", "K", "K", "K"], "cell": [[5.524, 0.0, 0.0], [0.0, 5.524, 0.0], [0.0, 0.0, 8.043456]], "positions": [[1.378832, 1.383162, 8.042561], [4.140832, 1.378838, 0.000896], [1.383168, 4.145162, 8.042561], [4.145168, 4.140838, 0.000896], [0.00083, 0.000186, 2.010864], [2.76117, 2.762186, 2.010864], [1.378832, 1.383162, 4.022624], [4.140832, 1.378838, 4.020832], [1.383168, 4.145162, 4.022624], [4.145168, 4.140838, 4.020832], [5.52317, -0.000186, 6.032592], [2.76283, 2.761814, 6.032592], [0.0, 0.0, -0.0], [2.762, 2.762, -0.0], [0.0, 0.0, 4.021728], [2.762, 2.762, 4.021728], [2.761977, -3e-06, 2.010864], [2.3e-05, 2.761997, 2.010864], [2.762023, 3e-06, 6.032592], [-2.3e-05, 2.762003, 6.032592]]}}, {"material": "La₀.₅Bi₀.₅GaO₃", "is_an_ordered_model_of_an_alloy": true, "strains_along_the_cell_vectors_in_the_plane_percent": [0.49, 0.49], "principal_strains_in_the_plane_percent": [0.49, 0.49], "strain_along_the_growth_percent": -0.27, "mean_bonds_A": {"Ga–O": 1.994}, "mean_B_O_B_angles_degrees": {"in the plane": 155.7, "across the plane": 154.7}, "electronic_permittivity_r2scan": 5.34, "share_of_exact_exchange": 0.187, "orbitals_of_the_edges_r2scan": {"valence": {"O 2p": 0.842, "La 4f": 0.006, "Bi 6s": 0.133}, "conduction": {"O 2s": 0.064, "O 2p": 0.126, "Ga 4p": 0.023, "La 5d": 0.084, "La 4f": 0.074, "Bi 6p": 0.623}}, "gap_eV": {"r²SCAN": 3.876, "HSE06": 4.637, "dielectric-dependent hybrid": 4.872, "that hybrid with spin–orbit coupling": 4.11}, "structure_before_relaxing_A": {"symbols": ["O", "O", "O", "O", "O", "O", "O", "O", "O", "O", "O", "O", "Ga", "Ga", "Ga", "Ga", "La", "Bi", "La", "Bi"], "cell": [[5.524, 0.0, 0.0], [0.0, 5.524, 0.0], [0.0, 0.0, 7.751179]], "positions": [[1.2429, 1.5191, -0.193778], [4.0049, 1.2429, 0.193778], [1.5191, 4.2811, -0.193778], [4.2811, 4.0049, 0.193778], [0.276202, 0.0, 1.937795], [2.485798, 2.762, 1.937795], [1.2429, 1.5191, 4.069367], [4.0049, 1.2429, 3.681812], [1.5191, 4.2811, 4.069367], [4.2811, 4.0049, 3.681812], [-0.276202, 0.0, 5.813384], [3.038202, 2.762, 5.813384], [0.0, 0.0, 0.0], [2.762, 2.762, 0.0], [0.0, 0.0, 3.87559], [2.762, 2.762, 3.87559], [2.762, 0.0, 1.937795], [0.0, 2.762, 1.937795], [2.762, 0.0, 5.813384], [0.0, 2.762, 5.813384]]}, "structure_after_relaxing_A": {"symbols": ["O", "O", "O", "O", "O", "O", "O", "O", "O", "O", "O", "O", "Ga", "Ga", "Ga", "Ga", "La", "Bi", "La", "Bi"], "cell": [[5.524, 0.0, 0.0], [0.0, 5.524, 0.0], [0.0, 0.0, 7.752802]], "positions": [[1.173041, 1.588427, 7.430064], [3.931192, 1.172558, 0.276139], [1.592808, 4.351442, 7.476663], [4.350959, 3.935573, 0.322739], [0.384519, 0.153914, 1.938201], [2.308434, 2.808097, 1.938201], [1.173041, 1.588427, 4.19914], [3.931192, 1.172558, 3.600262], [1.592808, 4.351442, 4.15254], [4.350959, 3.935573, 3.553663], [5.139481, -0.153914, 5.814602], [3.215566, 2.715903, 5.814602], [-0.0, -0.0, -0.0], [2.762, 2.762, -0.0], [-0.0, -0.0, 3.876401], [2.762, 2.762, 3.876401], [2.804099, -0.182263, 1.938201], [-0.015838, 2.518895, 1.938201], [2.719901, 0.182263, 5.814602], [0.015838, 3.005105, 5.814602]]}}], "superlattice": {"thicknesses_A": {"KTaO₃": 22.1, "La₀.₅Bi₀.₅GaO₃": 25.2}, "atoms_held": [1, 3, 6, 8, 11, 14, 17, 20, 23, 26, 29, 31, 34, 36, 39, 42, 45, 48, 51, 53, 56, 59, 63, 66, 70, 73, 76, 79, 82, 85, 89, 92, 95, 98, 102, 105, 108, 111, 115, 118], "structure_before_relaxing_A": {"symbols": ["O", "O", "O", "O", "O", "O", "O", "O", "O", "O", "O", "O", "O", "O", "O", "O", "O", "O", "O", "O", "O", "O", "O", "O", "O", "O", "O", "O", "O", "O", "O", "O", "O", "Ta", "Ta", "Ta", "Ta", "Ta", "Ta", "Ta", "Ta", "Ta", "Ta", "Ta", "K", "K", "K", "K", "K", "K", "K", "K", "K", "K", "K", "O", "O", "O", "O", "O", "O", "O", "O", "O", "O", "O", "O", "O", "O", "O", "O", "O", "O", "O", "O", "O", "O", "O", "O", "O", "O", "O", "O", "O", "O", "O", "O", "O", "O", "O", "O", "O", "O", "O", "Ga", "Ga", "Ga", "Ga", "Ga", "Ga", "Ga", "Ga", "Ga", "Ga", "Ga", "Ga", "Ga", "La", "La", "La", "Bi", "Bi", "Bi", "La", "La", "La", "La", "Bi", "Bi", "Bi"], "cell": [[5.524, 0.0, 0.0], [0.0, 5.524, 0.0], [0.0, 0.0, 47.316111]], "positions": [[1.378832, 1.383162, 47.315215], [1.378832, 1.383162, 8.042561], [1.378832, 1.383162, 16.086017], [4.140832, 1.378838, 8.044352], [4.140832, 1.378838, 16.087808], [1.383168, 4.145162, 47.315215], [1.383168, 4.145162, 8.042561], [1.383168, 4.145162, 16.086017], [4.145168, 4.140838, 8.044352], [4.145168, 4.140838, 16.087808], [0.00083, 0.000186, 2.010864], [0.00083, 0.000186, 10.05432], [0.00083, 0.000186, 18.097776], [2.76117, 2.762186, 2.010864], [2.76117, 2.762186, 10.05432], [2.76117, 2.762186, 18.097776], [1.378832, 1.383162, 4.022624], [1.378832, 1.383162, 12.06608], [1.378832, 1.383162, 20.109536], [4.140832, 1.378838, 4.020832], [4.140832, 1.378838, 12.064288], [4.140832, 1.378838, 20.107744], [1.383168, 4.145162, 4.022624], [1.383168, 4.145162, 12.06608], [1.383168, 4.145162, 20.109536], [4.145168, 4.140838, 4.020832], [4.145168, 4.140838, 12.064288], [4.145168, 4.140838, 20.107744], [5.52317, 5.523814, 6.032592], [5.52317, 5.523814, 14.076048], [2.76283, 2.761814, 6.032592], [2.76283, 2.761814, 14.076048], [2.76283, 2.761814, 22.119504], [0.0, 0.0, -0.0], [0.0, 0.0, 8.043456], [0.0, 0.0, 16.086912], [2.762, 2.762, 8.043456], [2.762, 2.762, 16.086912], [0.0, 0.0, 4.021728], [0.0, 0.0, 12.065184], [0.0, 0.0, 20.10864], [2.762, 2.762, 4.021728], [2.762, 2.762, 12.065184], [2.762, 2.762, 20.10864], [2.761977, 5.523997, 2.010864], [2.761977, 5.523997, 10.05432], [2.761977, 5.523997, 18.097776], [2.3e-05, 2.761997, 2.010864], [2.3e-05, 2.761997, 10.05432], [2.3e-05, 2.761997, 18.097776], [2.762023, 3e-06, 6.032592], [2.762023, 3e-06, 14.076048], [5.523977, 2.762003, 6.032592], [5.523977, 2.762003, 14.076048], [5.523977, 2.762003, 22.119504], [1.173041, 1.588427, 23.734966], [1.173041, 1.588427, 31.487768], [1.173041, 1.588427, 39.24057], [3.931192, 1.172558, 24.333843], [3.931192, 1.172558, 32.086645], [3.931192, 1.172558, 39.839447], [3.931192, 1.172558, 0.276139], [1.592808, 4.351442, 23.781565], [1.592808, 4.351442, 31.534367], [1.592808, 4.351442, 39.287169], [4.350959, 3.935573, 24.380443], [4.350959, 3.935573, 32.133245], [4.350959, 3.935573, 39.886047], [4.350959, 3.935573, 0.322739], [0.384519, 0.153914, 25.995905], [0.384519, 0.153914, 33.748707], [0.384519, 0.153914, 41.501509], [2.308434, 2.808097, 25.995905], [2.308434, 2.808097, 33.748707], [2.308434, 2.808097, 41.501509], [1.173041, 1.588427, 28.256844], [1.173041, 1.588427, 36.009646], [1.173041, 1.588427, 43.762448], [3.931192, 1.172558, 27.657966], [3.931192, 1.172558, 35.410768], [3.931192, 1.172558, 43.16357], [1.592808, 4.351442, 28.210244], [1.592808, 4.351442, 35.963046], [1.592808, 4.351442, 43.715848], [4.350959, 3.935573, 27.611367], [4.350959, 3.935573, 35.364169], [4.350959, 3.935573, 43.116971], [5.139481, 5.370086, 22.119504], [5.139481, 5.370086, 29.872306], [5.139481, 5.370086, 37.625108], [5.139481, 5.370086, 45.37791], [3.215566, 2.715903, 29.872306], [3.215566, 2.715903, 37.625108], [3.215566, 2.715903, 45.37791], [0.0, 0.0, 24.057704], [0.0, 0.0, 31.810506], [0.0, 0.0, 39.563308], [2.762, 2.762, 24.057704], [2.762, 2.762, 31.810506], [2.762, 2.762, 39.563308], [2.762, 2.762, -0.0], [0.0, 0.0, 27.934105], [0.0, 0.0, 35.686907], [0.0, 0.0, 43.439709], [2.762, 2.762, 27.934105], [2.762, 2.762, 35.686907], [2.762, 2.762, 43.439709], [2.804099, 5.341737, 25.995905], [2.804099, 5.341737, 33.748707], [2.804099, 5.341737, 41.501509], [5.508162, 2.518895, 25.995905], [5.508162, 2.518895, 33.748707], [5.508162, 2.518895, 41.501509], [2.719901, 0.182263, 22.119504], [2.719901, 0.182263, 29.872306], [2.719901, 0.182263, 37.625108], [2.719901, 0.182263, 45.37791], [0.015838, 3.005105, 29.872306], [0.015838, 3.005105, 37.625108], [0.015838, 3.005105, 45.37791]]}, "structure_after_relaxing_A": {"symbols": ["O", "O", "O", "O", "O", "O", "O", "O", "O", "O", "O", "O", "O", "O", "O", "O", "O", "O", "O", "O", "O", "O", "O", "O", "O", "O", "O", "O", "O", "O", "O", "O", "O", "Ta", "Ta", "Ta", "Ta", "Ta", "Ta", "Ta", "Ta", "Ta", "Ta", "Ta", "K", "K", "K", "K", "K", "K", "K", "K", "K", "K", "K", "O", "O", "O", "O", "O", "O", "O", "O", "O", "O", "O", "O", "O", "O", "O", "O", "O", "O", "O", "O", "O", "O", "O", "O", "O", "O", "O", "O", "O", "O", "O", "O", "O", "O", "O", "O", "O", "O", "O", "Ga", "Ga", "Ga", "Ga", "Ga", "Ga", "Ga", "Ga", "Ga", "Ga", "Ga", "Ga", "Ga", "La", "La", "La", "Bi", "Bi", "Bi", "La", "La", "La", "La", "Bi", "Bi", "Bi"], "cell": [[5.524, 0.0, 0.0], [0.0, 5.524, 0.0], [0.0, 0.0, 47.316111]], "positions": [[1.407747, 1.367086, 47.089464], [1.378832, 1.383162, 8.042561], [1.372078, 1.386776, 16.071041], [4.140832, 1.378838, 8.044352], [4.136549, 1.374363, 16.090593], [1.416046, 4.181431, 47.108764], [1.383168, 4.145162, 8.042561], [1.38612, 4.148789, 16.068656], [4.145168, 4.140838, 8.044352], [4.147673, 4.136173, 16.095797], [0.07248, 0.013422, 2.019639], [0.00083, 0.000186, 10.05432], [0.03266, -0.006303, 18.090065], [2.701092, 2.759895, 2.045562], [2.76117, 2.762186, 10.05432], [2.722729, 2.750912, 18.088248], [1.376704, 1.378621, 4.058469], [1.378832, 1.383162, 12.06608], [1.570223, 1.178797, 20.225419], [4.151284, 1.380235, 4.010248], [4.140832, 1.378838, 12.064288], [4.286576, 1.511587, 20.034495], [1.375591, 4.152586, 4.05392], [1.383168, 4.145162, 12.06608], [1.255993, 4.006523, 20.158577], [4.149853, 4.153914, 4.005014], [4.145168, 4.140838, 12.064288], [3.967004, 4.308332, 20.091861], [5.511718, 5.525121, 6.045518], [5.52317, 5.523814, 14.076048], [2.77218, 2.764887, 6.047978], [2.76283, 2.761814, 14.076048], [2.873166, 2.744155, 22.043847], [-0.008758, 0.035225, 0.12053], [0.0, 0.0, 8.043456], [0.001367, -0.000198, 16.074425], [2.762, 2.762, 8.043456], [2.758493, 2.761136, 16.078164], [0.005097, 0.004938, 4.093014], [0.0, 0.0, 12.065184], [-0.009404, -0.00337, 20.101648], [2.758022, 2.765429, 3.967754], [2.762, 2.762, 12.065184], [2.768553, 2.756058, 20.108547], [2.77464, 5.526989, 2.008949], [2.761977, 5.523997, 10.05432], [2.761235, 5.52622, 18.060224], [-0.01113, 2.779041, 1.985329], [2.3e-05, 2.761997, 10.05432], [-0.003264, 2.769706, 18.060919], [2.763345, 0.001793, 6.038782], [2.762023, 3e-06, 14.076048], [5.523228, 2.764389, 6.037934], [5.523977, 2.762003, 14.076048], [5.538249, 2.744671, 22.263834], [1.454327, 1.313892, 23.975524], [1.173041, 1.588427, 31.487768], [1.160882, 1.600079, 39.26367], [4.090858, 1.299381, 24.229375], [3.931192, 1.172558, 32.086645], [3.917473, 1.166248, 39.808158], [4.142221, 1.377274, -0.008116], [1.494811, 4.229191, 23.931244], [1.592808, 4.351442, 31.534367], [1.584687, 4.348982, 39.292512], [4.099294, 4.186119, 24.222151], [4.350959, 3.935573, 32.133245], [4.333974, 3.951724, 39.874134], [4.150945, 4.151074, 0.000658], [0.292699, 0.173767, 26.044467], [0.384519, 0.153914, 33.748707], [0.352023, 0.164238, 41.473608], [2.393844, 2.776887, 26.044841], [2.308434, 2.808097, 33.748707], [2.342039, 2.790623, 41.486374], [1.099032, 1.656757, 28.160929], [1.173041, 1.588427, 36.009646], [1.081346, 1.655723, 43.643419], [3.882291, 1.124459, 27.724816], [3.931192, 1.172558, 35.410768], [3.873859, 1.100718, 43.227449], [1.634346, 4.39756, 28.184144], [1.592808, 4.351442, 35.963046], [1.664198, 4.421967, 43.613033], [4.427318, 3.870884, 27.69312], [4.350959, 3.935573, 35.364169], [4.435927, 3.859856, 43.214715], [5.365942, 5.516941, 22.046293], [5.152772, 5.369917, 29.883942], [5.139481, 5.370086, 37.625108], [5.274781, 5.364554, 45.323362], [3.197841, 2.718537, 29.879778], [3.215566, 2.715903, 37.625108], [3.103987, 2.75627, 45.31467], [0.025868, -0.05408, 24.059453], [0.0, 0.0, 31.810506], [-0.014517, -0.006136, 39.542651], [2.776273, 2.744252, 24.073816], [2.762, 2.762, 31.810506], [2.784843, 2.765529, 39.546334], [2.753191, 2.786898, 0.091259], [-0.0262, -0.019466, 27.953506], [0.0, 0.0, 35.686907], [0.029328, 0.004099, 43.401714], [2.805975, 2.787522, 27.94474], [2.762, 2.762, 35.686907], [2.713711, 2.734659, 43.422825], [2.788323, 5.415941, 25.951704], [2.804099, 5.341737, 33.748707], [2.819449, 5.334957, 41.493896], [5.661585, 2.448514, 26.049655], [5.508162, 2.518895, 33.748707], [5.588688, 2.486759, 41.47574], [2.785483, -0.002773, 22.359772], [2.709881, 0.192689, 29.873615], [2.719901, 0.182263, 37.625108], [2.747915, 0.091686, 45.412861], [-0.017233, 3.023551, 29.851043], [0.015838, 3.005105, 37.625108], [-0.187685, 3.00839, 45.266813]]}}, "run_times": ["r²SCAN relaxation of a strained layer in the DFT code, 4 runs (20 atoms): 23 to 51 s each on 16 vCPUs (AMD EPYC).", "r²SCAN bands and permittivity of a strained layer in the DFT code, 2 runs (20 atoms): 101 to 105 s each on 16 vCPUs (AMD EPYC, Intel Xeon).", "r²SCAN, HSE06, dielectric-dependent hybrid and spin–orbit levels of a strained layer in the DFT code, 2 runs (20 atoms): 174 to 190 s each on 16 vCPUs (AMD EPYC, Intel Xeon).", "r²SCAN relaxation of the superlattice (120 atoms): 402 s on 16 vCPUs (Intel Xeon)."]}